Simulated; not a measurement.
{"formula": "Nb3Co5B2", "space_group": "P4/mbm", "property": "electron–phonon coupling and superconductivity", "method": {"name": "An attempt at harmonic phonons and their coupling to the electrons by linear response in r²SCAN, without spin–orbit coupling", "program": "dft", "known_error": "In our tests, several metals that have been made had an imaginary phonon in PBEsol, and of the 48 that didn't, three had one in r²SCAN."}, "notes": ["The run wasn't on the structure given, but on the one to which it relaxes again in r²SCAN without moments.", "The remaining notes are on the crystal's structure and ground state.", "r²SCAN puts the magnetic metals Cr, Fe and Co too low in energy beside many of their compounds, so one that has been made can seem unstable, most of all where that element is among its competing phases.", "r²SCAN can give a metal moments that are too large, or that the real one lacks, and can choose the wrong order."], "caution": "The crystal's structure or ground state is in some doubt; see the notes after the results.", "values": {"electron_phonon_coupling_lambda": null, "superconducting_temperature_K": null}, "structure": {"cell": {"a": 8.859, "c": 2.95}, "sites": [["Nb", "2a", 0, 0, 0], ["Nb", "4g", 0.1767, 0.6767, 0], ["Co", "2c", 0, 0.5, 0.5], ["Co", "8j", 0.0673, 0.2244, 0.5], ["B", "4g", 0.3815, 0.8815, 0]], "relaxed_in": "r²SCAN", "starting_structure": "a calculated one from the Materials Cloud three-dimensional crystals database, as copied in the data set Massive Atomic Diversity"}, "ground_state": {"method": "r²SCAN", "program": "dft", "energy_above_hull_meV_per_atom": 56, "magnetic_order": "ferromagnetic", "kind_of_order_is_decided_in_this_method": false}, "notes_on_the_results": {"notes": ["No value is given. The ground state has moments, which a run in PBEsol didn't keep, and this calculation is of the crystal without them.", "In r²SCAN it has an imaginary harmonic phonon, of 16.4i meV at q = (0.5, 0.5, 0.5) in the reciprocal axes of the cell that is given. The crystal may distort, or be held by its atoms' own motion, or the functional may be wrong. Over the two modes of that frequency, Co has 50% of the atoms' mean square displacement, B 37% and Nb 13%. That displacement is 50% along c and 50% in the plane of a and b. Of the mean square motion between Co and its nearest neighbours (B), nearly all is across the bonds.", "The remaining notes are on the crystal's structure and ground state.", "The magnetic order is undecided, since the lowest states are too close to rank with confidence."]}, "run_times": {"this_property": ["r²SCAN single point (20 atoms, 40 k-points): 18 s on 4 vCPUs (Intel Xeon).", "r²SCAN single point (20 atoms, 400 k-points): 21 s on 16 vCPUs (Intel Xeon).", "r²SCAN relaxation, 2 runs (20 atoms): 18 s (192 k-points, 4 steps) and 26 s (162 k-points, 8 steps) on 16 vCPUs (Intel Xeon).", "r²SCAN DFPT electron–phonon coupling with its ground state, Boltzmann resistivity and Eliashberg equations, stopped early after an imaginary phonon (20 atoms, 162 k-points, 6-point q-mesh): 4.3 min on 60 vCPUs (AMD EPYC).", "Together these used 4.6 vCPU-hours."]}}